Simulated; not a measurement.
{"formula": "PtZn", "space_group": "P4/mmm", "property": "surface energy and work function", "of": {"face": "(0 0 1)", "termination": "half a plane of Zn, with Pt at 1.74 Å beneath it as cut"}, "method": {"name": "r²SCAN on a slab", "program": "dft", "known_error": "In our r²SCAN tests, work functions were 0.2 eV too low on average and up to 0.7 (37 faces of 16 crystals), and five elements' mean surface energies within 21% of measurement; compounds' are untested."}, "notes": ["The surface stress is rough: in our test on one face of a metal, it went from 0.8 to 1.9 N/m with the mesh and the thickness.", "The cut leaves half of one plane on each side, and a face that ends in a whole plane can have very different values.", "The cut breaks 49.1 Pt–Zn (2.66 Å) and 12.3 Zn–Zn (2.85 Å) bonds per nm², for the two new faces together.", "The slab is bare and stoichiometric. A learned potential (PET-OMat) chose its cut and starting positions, from which r²SCAN relaxed it. A reconstruction may have been missed, and no other thickness was tried.", "The values leave out spin–orbit coupling."], "caution": "The crystal's structure or ground state is in some doubt; see the notes after the results.", "values": {"surface_energy_J_per_m2": 1.76, "work_function_eV": 4.14, "tensile_surface_stress_averaged_over_directions_N_per_m": 0.7, "outer_atoms_move_out_from_slab_middle_A": {"Zn": -0.32}}, "structure": {"cell": {"a": 2.855, "c": 3.471}, "sites": [["Pt", "1a", 0, 0, 0], ["Zn", "1d", 0.5, 0.5, 0.5]], "relaxed_in": "r²SCAN", "starting_structure": "a measured one from the Crystallography Open Database", "slab": {"atoms": 20, "thickness_A": 17.4, "surface_cell": {"a": 2.85, "b": 5.71, "gamma": 90.0}}}, "ground_state": {"method": "r²SCAN", "program": "dft", "energy_above_hull_meV_per_atom": 0, "magnetic_order": "none"}, "notes_on_the_results": {"notes": ["The remaining notes are on the crystal's structure and ground state.", "Learned potentials relaxed some other structures of this formula and put them higher, and DFT didn't calculate them, so one may still be lower."]}, "run_times": {"this_property": ["The learned potential PET-OMat, first guess at the structure, which DFT may not use (2 atoms): 12 s on 4 vCPUs (AMD EPYC).", "The learned potential PET-OMat, screening and relaxations of candidate slabs, 3 runs (at most 112 atoms): from 20 s (1 face) to 60 s (12 faces) on 16 vCPUs (AMD EPYC), summing to 1.7 min.", "r²SCAN relaxation in a fixed cell, 3 runs (cell with vacuum, 4 steps): from 16 s (14 atoms, 117 k-points) to 19 s (20 atoms, 78 k-points) on 16 vCPUs (AMD EPYC), summing to 53 s.", "r²SCAN single point, 3 runs (cell with vacuum): from 18 s (14 atoms, 247 k-points) to 32 s (20 atoms, 190 k-points) on 16 vCPUs (AMD EPYC), summing to 80 s.", "r²SCAN single point, 3 runs: from 21 s (4 atoms, 3,496 k-points) to 27 s (2 atoms, 7,410 k-points) on 4 vCPUs (AMD EPYC), summing to 72 s.", "Together these used 68 vCPU-minutes.", "These runs were for 3 cuts of its faces together."]}}